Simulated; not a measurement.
{"formula": "Pd5HgAs", "space_group": "P4/mmm", "property": "optical response and colour of a metal", "method": {"name": "r²SCAN", "program": "dft", "known_error": "In our tests on 21 metals, its reflectance near 633 nm missed the measured one by 4 percentage points in the median, but by 19 to 28 in copper, TiN and AuAl₂, and in an earlier test by 38 in VN."}, "notes": ["The spectrum is that of independent particles, without local fields or spin–orbit coupling. The free electrons' damping isn't calculated, but taken as 0.1 eV. The transitions between bands are smeared by 0.1 eV, and their lifetimes, which would smooth peaks and dips, are left out.", "A reflectance is a flat surface's at normal incidence, and the colour is that of its mirror reflection in daylight. They and ε are means over polarisations. The film is free-standing and has that mean ε, and the sunlight is AM1.5G. The sphere is far smaller than the wavelength, and a value for a range is a mean over photon energy.", "The lowest plasmon is taken as the first energy at which ε₁ rises through zero with an ε₂ under 2, or under 5 if that zero is sharp."], "values": {"unscreened_plasma_energy_of_free_electrons_eV": 5.03, "polarisation_of_plasmon_and_onset": "none, as they are those of the mean ε", "lowest_plasmon_eV": null, "interband_onset_eV": null, "reflectance_percent": {"450 nm": 56, "550 nm": 60, "633 nm": 61, "650 nm": 60}, "permittivity_at_633_nm": {"ε1": -5.2, "ε2": 23}, "interband_ε2": {"0.5 eV": 23, "0.75 eV": 37, "1 eV": 36, "1.25 eV": 32, "1.5 eV": 28, "2 eV": 22, "3 eV": 11, "5 eV": 5.0}, "plasmonic_quality_−ε1/ε2_at_633_nm": 0.23, "colour_CIELAB": {"L*": 82, "a*": 0, "b*": 4, "C*": 4}, "sunlight_absorbed_by_an_opaque_piece_percent": 38, "daylight_through_a_10_nm_film_percent": 23, "width_of_hyperbolic_range_eV": 0.0, "absorption_of_a_small_sphere_in_water_um2_per_um3": {"400 to 700 nm": 18, "700 to 1350 nm": 4.8}, "mean_interband_ε2_from_800_to_2500_nm": 33}, "structure": {"cell": {"a": 4.017, "c": 7.073}, "sites": [["Pd", "1a", 0, 0, 0], ["Pd", "4i", 0, 0.5, 0.292], ["Hg", "1c", 0.5, 0.5, 0], ["As", "1b", 0, 0, 0.5]], "relaxed_in": "r²SCAN", "starting_structure": "a calculated one from the Materials Project"}, "ground_state": {"method": "r²SCAN", "program": "dft", "energy_above_hull_meV_per_atom": 0, "magnetic_order": "none"}, "notes_on_the_results": {"notes": ["The free electrons' plasma energy is 5.03 eV (5.0 across c and 5.1 along c). The mean ε₁ first rises through zero at 5.73 eV, but with an ε₂ of 4.0 that is too damped to count as a plasmon. With such a loss a zero counts only if its width is under a fifth of its energy, and this one's width is 4.05 eV. The mean ε has no plasmon up to 24 eV.", "Up to 8 eV, the mean ε₂ of the transitions between bands has local peaks of 39 at 0.8 eV and 4.7 at 7.2 eV. It is already over 1 at 0.3 eV, the lowest energy that is looked at, so no onset is given.", "At 633 nm, depending on the polarisation, it reflects 63% across c and 56% along c, a contrast of 6 points by the unrounded values.", "The absorption of a small sphere of it in water has no strong, clear peak between 0.5 and 5 eV, but rises to 78 μm² per μm³ by 5 eV. The sphere's plasmon needs ε₁ near −3.5 and a small ε₂.", "From 4.88 eV to 5.45 eV, ε₁ is negative for one polarisation and positive for another, and that is the widest of several such stretches. But to count as hyperbolic it has to be larger in size than ε₂ in both, and no such range is 0.05 eV wide. Within that stretch it comes nearest at 5.04 eV, where ε is −1.1 + 5.1i across c and 0.47 + 4.8i along c."]}, "run_times": {"this_property": ["r²SCAN single point with independent-particle optics (7 atoms, 512 k-points, 60 empty bands): 8.7 min on 4 vCPUs (AMD EPYC)."]}}